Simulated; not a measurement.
{"formula": "CuScSe2", "space_group": "C2/m", "property": "electric field gradients and quadrupole couplings", "method": {"name": "r²SCAN", "program": "dft", "known_error": "In our tests on 74 crystals, 83 quadrupole couplings of various elements lay typically 10% from the measured ones, and within 25% four times in five, though small ones can be far off."}, "notes": ["The gradients are for atoms at rest. Vzz is the tensor's principal value of largest size. A coupling is the size of eQVzz/h, for the isotope's tabulated quadrupole moment Q (Stone, IAEA, INDC(NDS)-0833, 2021). A site's number counts its element's sites in the structure's order.", "The remaining notes are on the crystal's structure and ground state.", "r²SCAN puts Cu's and Ag's filled d levels too high, so such a compound's gap is typically 0.6 to 1.1 eV too narrow, and can close."], "caution": "The crystal's structure or ground state is in some doubt; see the notes after the results.", "values": {"sites": {"Cu": {"Vzz_1e21_V_per_m2": -2.23, "asymmetry": 0.35, "Vzz_axis": "towards a neighbouring Se", "isotope": "63Cu", "quadrupole_coupling_size_MHz": 11.9, "highest_NQR_line_MHz": 6.05}, "Sc1": {"Vzz_1e21_V_per_m2": -2.42, "asymmetry": 0.0, "isotope": "45Sc", "quadrupole_coupling_size_MHz": 12.9, "highest_NQR_line_MHz": 2.76}, "Sc2": {"Vzz_1e21_V_per_m2": 1.89, "asymmetry": 0.04, "isotope": "45Sc", "quadrupole_coupling_size_MHz": 10.0, "highest_NQR_line_MHz": 2.15}, "Se1": {"Vzz_1e21_V_per_m2": 8.58, "asymmetry": 0.18}, "Se2": {"Vzz_1e21_V_per_m2": -10.1, "asymmetry": 0.26}}}, "structure": {"cell": {"a": 14.423, "b": 3.898, "c": 6.697, "beta": 116.62}, "sites": [["Cu", "4i", 0.1878, 0, 0.5295], ["Sc", "2a", 0, 0, 0], ["Sc", "2d", 0, 0.5, 0.5], ["Se", "4i", 0.1164, 0, 0.7882], ["Se", "4i", 0.3769, 0, 0.7216]], "relaxed_in": "r²SCAN", "starting_structure": "a calculated one from the Open Quantum Materials Database"}, "ground_state": {"method": "r²SCAN", "program": "dft", "energy_above_hull_meV_per_atom": 35, "magnetic_order": "none"}, "notes_on_the_results": {"notes": ["By Löwdin's projections, Cu's d orbitals hold 9.81 electrons, and dxy + dx²−y² − (dxz + dyz)/2 − dz² is −0.01, with z along the axis of Vzz. These counts move charge from anions to cations, so they compare only between sites with like neighbours, and to about 0.03 electron. A positive imbalance makes Vzz more positive, but uneven p orbitals, which aren't counted, often outweigh it.", "The remaining notes are on the crystal's structure and ground state.", "The crystal lies 35 meV per atom above another structure of this formula, one from the Materials Project in space group C2/m too but with its atoms arranged differently."]}, "run_times": {"this_property": ["r²SCAN single point with electric field gradients (8 atoms, 240 k-points): 11 s on 4 vCPUs (AMD EPYC).", "r²SCAN single point (8 atoms, 240 k-points): 16 s on 4 vCPUs (AMD EPYC).", "Together these used 1.8 vCPU-minutes."]}}